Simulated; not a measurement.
{"formula": "TlHgMnCl5", "space_group": "C2/c", "property": "electric field gradients and quadrupole couplings", "method": {"name": "r²SCAN+U+rVV10 (U = 1.7 eV on Mn)", "program": "dft", "known_error": "These runs use the DFT code's usual PAW data, as the ground state did."}, "notes": ["The gradients are for atoms at rest. Vzz is the tensor's principal value of largest size. A coupling is the size of eQVzz/h, for the isotope's tabulated quadrupole moment Q (Stone, IAEA, INDC(NDS)-0833, 2021). A site's number counts its element's sites in the structure's order.", "Spin–orbit coupling is left out, which can move the gradients at and beside Tl and Hg. In our tests it moved some heavy elements' by next to nothing, and Bi's in Bi₂Se₃ by over half.", "We haven't compared a gradient at Tl and Hg with measurement, so the known error doesn't cover it.", "The gradients are those of the magnetic state, whose order, uneven filling of the orbitals or slight distortion can give a site a gradient or an asymmetry that the structure's symmetry forbids. Where it makes a site's atoms differ, the largest is given. An NQR line leaves out the hyperfine field of that order, which would split it.", "The remaining notes are on the crystal's structure and ground state.", "In our tests on five chlorides and bromides, the gap in r²SCAN with a U was up to 1.5 eV too narrow.", "r²SCAN+U+rVV10 can choose the wrong magnetic order, or give one to a crystal that really has none."], "caution": "Some of these results are doubtful; see the notes after them.", "structure": {"cell": {"a": 8.745, "b": 12.081, "c": 9.031, "beta": 110.85}, "sites": [["Tl", "4e", 0, 0.3547, 0.25], ["Hg", "4a", 0, 0, 0], ["Mn", "4e", 0, 0.6816, 0.25], ["Cl", "4e", 0, 0.0887, 0.25], ["Cl", "8f", 0.1259, 0.2059, 0.6133], ["Cl", "8f", 0.18, 0.4291, 0.9569]], "relaxed_in": "r²SCAN+U+rVV10 (U = 1.7 eV on Mn)", "starting_structure": "a calculated one from the Alexandria database"}, "values": {"sites": {"Tl": {"Vzz_1e21_V_per_m2": 8.74, "asymmetry": 0.54}, "Hg": {"Vzz_1e21_V_per_m2": -21.5, "asymmetry": 0.17, "Vzz_axis": "towards a neighbouring Cl", "isotope": "201Hg", "quadrupole_coupling_size_MHz": 201, "highest_NQR_line_MHz": 101}, "Mn": {"Vzz_1e21_V_per_m2": 1.59, "asymmetry": 0.96, "isotope": "55Mn", "quadrupole_coupling_size_MHz": 12.7, "highest_NQR_line_MHz": 3.38}, "Cl1": {"Vzz_1e21_V_per_m2": 16.5, "asymmetry": 0.82, "isotope": "35Cl", "quadrupole_coupling_size_MHz": 32.7, "highest_NQR_line_MHz": 18.1}, "Cl2": {"Vzz_1e21_V_per_m2": 7.31, "asymmetry": 0.64, "isotope": "35Cl", "quadrupole_coupling_size_MHz": 14.4, "highest_NQR_line_MHz": 7.7}, "Cl3": {"Vzz_1e21_V_per_m2": 7.39, "asymmetry": 0.44, "isotope": "35Cl", "quadrupole_coupling_size_MHz": 14.6, "highest_NQR_line_MHz": 7.53}}}, "ground_state": {"method": "r²SCAN+U+rVV10", "program": "dft", "energy_above_hull_meV_per_atom": 67, "magnetic_order": "antiferromagnetic"}, "notes_on_the_results": {"notes": ["Where the asymmetry is near 1, Vzz's sign and axis say little."]}, "run_times": {"this_property": ["r²SCAN+U+rVV10 single point with electric field gradients (32 atoms, 48 k-points, spin-polarised): 46 s on 16 vCPUs (Intel Xeon)."]}}